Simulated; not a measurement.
{"formula": "Pd3Pb", "space_group": "Pm-3m", "property": "relaxed structure and ground state", "method": {"name": "vdW-DF2", "program": "VASP 6.6.1", "in_general": "The crystal is relaxed with density functional theory in VASP, a plane-wave PAW code, using vdW-DF2, a nonlocal van der Waals functional, with spin. DFT starts from a learned potential's guess (PET-MAD or PET-OMat) where that lies near the starting structure, and from the starting structure too where the guess goes far. A few collinear magnetic orders are tried wherever a moment survives, and the relaxation keeps the starting symmetry unless such an order lowers it. All this is at 0 K, for perfectly ordered crystals, without zero-point energy, spin–orbit coupling or a Hubbard U. VASP gives the energies, forces and stresses, and our own optimiser moves the atoms and the cell, with the stress corrected for the finite cutoff."}, "values": {"volume_Å3_per_atom": 19.58, "density_g_per_cm3": 11.16, "formation_energy_eV_per_atom": -0.221, "band_gap_eV": 0.0, "magnetic_order": "none"}, "structure": {"cell": {"a": 4.279}, "sites": [["Pd", "3c", 0, 0.5, 0.5], ["Pb", "1a", 0, 0, 0]], "relaxed_in": "vdW-DF2", "starting_structure": "a measured one from the Crystallography Open Database", "before_relaxation": {"space_group": "Pm-3m", "cell": {"a": 4.014}, "sites": [["Pd", "3c", 0, 0.5, 0.5], ["Pb", "1a", 0, 0, 0]]}}, "measured": ["Measured at an unlisted temperature: a = 4.014 Å (Zeitschrift für Metallkunde 37, 137, 1946; COD 1538795). Cells that old were often given in kX units, and so may be 0.2% too short. The relaxed volume is 21.1% larger."], "notes_on_the_results": {"notes": ["Relaxed Pd₃Pb: space group Pm-3m, 4 atoms in the primitive cell, 19.58 Å³ per atom, 11.16 g/cm³", "Neighbours: Pd has 8 Pd at 3.03 Å and 4 Pb at 3.03 Å [cuboctahedron]. Pb has 12 Pd at 3.03 Å [cuboctahedron].", "Formation energy: −0.221 eV per atom, from fcc Pd (space group Fm-3m, ferromagnetic in vdW-DF2, unlike the real metal) and fcc Pb (space group Fm-3m).", "Magnetism: no moments. No lower state came from starting with parallel spins.", "Band gap (vdW-DF2): none, so it is a metal. Its electrons could fill whole bands, but these overlap the next by at least 0.79 eV. The density of states at the Fermi level, averaged over about 0.1 eV, is 0.17 per eV per atom."]}, "run_times": {"this_calculation": ["VASP, vdW-DF2 single point, 3 runs (4 atoms, light settings): from 21 s (54 k-points, spin-polarised) to 35 s (500 k-points, spin-polarised) on 16 vCPUs, summing to 78 s.", "The learned potential PET-OMat, finite-difference Hessian to precondition DFT's relaxation, 2 runs (4 atoms): 7 to 8 s each on 4 vCPUs (AMD EPYC).", "VASP, vdW-DF2 relaxation, 2 runs (4 atoms): 86 s (1,372 k-points, 3 steps) and 98 s (256 k-points, 4 steps) on 16 vCPUs (Intel Xeon).", "VASP, vdW-DF2 single point with band energies (4 atoms, 9×9×9 k-mesh, bands at 68 k-points): 67 s on 16 vCPUs (Intel Xeon).", "Together these used 89 vCPU-minutes."]}}